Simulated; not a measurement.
{"formula": "Y2MnC2", "space_group": "C2/m", "property": "plasma frequency and Fermi velocity", "method": {"name": "r²SCAN", "program": "The DFT code and BoltzTraP2 26.3.1", "known_error": "In our tests on 28 metals, its plasma frequencies missed the measured ones by 13% in the median and were mostly too high, most of all in the magnets Fe and FeSn, at 1.7 and 2.6 times the measured."}, "notes": ["BoltzTraP2 interpolated the bands from 490 irreducible k-points. The sums over the Fermi surface are at 300 K, without spin–orbit coupling. The plasma frequency is Drude's, unscreened. All electrons are taken to have one mean free path λ, which isn't calculated. Correlations that make electrons heavier are left out.", "These are the figures of the magnetic order that is given, and can change much with that order.", "The remaining notes are on the crystal's structure and ground state.", "r²SCAN can give a metal moments that are too large, or that the real one lacks, and can choose the wrong order."], "caution": "The crystal's structure or ground state is in some doubt; see the notes after the results.", "values": {"plasma_frequency_eV": 1.89, "rms_fermi_velocity_1e5_m_per_s": 2.8, "resistivity_times_mean_free_path_1e-16_ohm_m2": 41.1, "lowest_plasma_frequency_eV": 1.51, "highest_plasma_frequency_eV": 2.07, "resistivity_times_mean_free_path_along_best_axis_1e-16_ohm_m2": 36.1, "resistivity_times_mean_free_path_along_worst_axis_1e-16_ohm_m2": 55.1}, "structure": {"cell": {"a": 11, "b": 5.083, "c": 6.734, "beta": 119.59}, "sites": [["Y", "4i", 0.0323, 0, 0.2712], ["Y", "4i", 0.3211, 0, 0.8905], ["Mn", "4i", 0.3683, 0, 0.3722], ["C", "4i", 0.1855, 0, 0.1117], ["C", "4i", 0.4861, 0, 0.709]], "relaxed_in": "r²SCAN", "starting_structure": "a calculated one from the Alexandria database"}, "ground_state": {"method": "r²SCAN", "program": "dft", "energy_above_hull_meV_per_atom": 30, "magnetic_order": "antiferromagnetic"}, "notes_on_the_results": {"notes": ["The plasma frequency is 2.07 eV along b, 2.05 at 9° from the normal to the bc plane and 1.51 at 9° from c, with a root mean square of 1.89. On their own k-mesh, these sums have 0.29 states per eV and atom at the Fermi level.", "The resistivity times λ is 36.1 × 10⁻¹⁶ Ω m² at 11° from the normal to the bc plane, 36.8 along b and 55.1 at 11° from c, with a harmonic mean of 41.1.", "The remaining notes are on the crystal's structure and ground state.", "Another structure of this formula, one built by analogy with a form of Y₂ReC₂, in space group Pnma, lies 6 meV per atom below the crystal."]}, "run_times": {"this_property": ["r²SCAN single point with band energies, 5 runs (20 atoms, 280 k-points, spin-polarised): from 34 s (bands at 74 k-points) to 71 s (bands at 490 k-points) on 16 vCPUs (AMD EPYC), summing to 4.5 min.", "BoltzTraP2, band interpolation and Boltzmann transport, 3 runs (20 atoms, 16 bands): from 3 s (74 irreducible k-points) to 4 s (490 irreducible k-points) on 4 vCPUs (Intel Xeon), summing to 10 s.", "Together these used 73 vCPU-minutes."]}}